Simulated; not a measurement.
{"formula": "ZrAl3", "space_group": "I4/mmm", "property": "relaxed structure and ground state", "method": {"name": "optB86b-vdW", "program": "VASP 6.6.1", "in_general": "The crystal is relaxed with density functional theory in VASP, a plane-wave PAW code, using optB86b-vdW, a nonlocal van der Waals functional, with spin. DFT starts from a learned potential's guess (PET-MAD or PET-OMat) where that lies near the starting structure, and from the starting structure too where the guess goes far. A few collinear magnetic orders are tried wherever a moment survives, and the relaxation keeps the starting symmetry unless such an order lowers it. All this is at 0 K, for perfectly ordered crystals, without zero-point energy, spin–orbit coupling or a Hubbard U. VASP gives the energies, forces and stresses, and our own optimiser moves the atoms and the cell, with the stress corrected for the finite cutoff."}, "values": {"volume_Å3_per_atom": 17.3, "density_g_per_cm3": 4.13, "formation_energy_eV_per_atom": -0.5, "band_gap_eV": 0.0, "magnetic_order": "none"}, "structure": {"cell": {"a": 4.004, "c": 17.274}, "sites": [["Zr", "4e", 0, 0, 0.1188], ["Al", "4c", 0, 0.5, 0], ["Al", "4d", 0, 0.5, 0.25], ["Al", "4e", 0, 0, 0.3749]], "relaxed_in": "optB86b-vdW", "starting_structure": "a measured one from the Crystallography Open Database", "before_relaxation": {"space_group": "I4/mmm", "cell": {"a": 3.999, "c": 17.283}, "sites": [["Zr", "4e", 0, 0, 0.1189], ["Al", "4c", 0, 0.5, 0], ["Al", "4d", 0, 0.5, 0.25], ["Al", "4e", 0, 0, 0.375]]}}, "measured": ["Measured at an unlisted temperature: a = 3.999 Å and c = 17.283 Å (Ma et al., Acta Crystallographica B, 1992; COD 2100751). The relaxed volume is 0.2% larger. In the measured cell, the relaxed fractional coordinates put every atom within 0.01 Å of its measured place."], "notes_on_the_results": {"notes": ["Relaxed ZrAl₃: space group I4/mmm, 8 atoms in the primitive cell, 17.30 Å³ per atom, 4.13 g/cm³", "Neighbours: Zr has 12 Al (4 at 2.83, 4 at 2.87 and 4 at 3.02 Å) [cuboctahedron]. Al1 has 8 Al (4 at 2.83 and 4 at 2.95 Å) and 4 Zr at 2.87 Å [cuboctahedron]. Al2 has 8 Al (4 at 2.83 and 4 at 2.94 Å) and 4 Zr at 3.02 Å [cuboctahedron]. Al3 has 4 Zr at 2.83 Å and 8 Al (4 at 2.94 and 4 at 2.95 Å) [cuboctahedron].", "Formation energy: −0.500 eV per atom, from hcp Zr (space group P6_3/mmc) and fcc Al (space group Fm-3m).", "Magnetism: no moments survive from a start with parallel spins.", "Band gap (optB86b-vdW): none, so it is a metal. Its electrons could fill whole bands, but these overlap the next by at least 1.90 eV. The density of states at the Fermi level, averaged over about 0.1 eV, is 0.24 per eV per atom."]}, "run_times": {"this_calculation": ["VASP, optB86b-vdW single point, 2 runs (8 atoms): 28 s (75 k-points, spin-polarised, light settings) and 57 s (400 k-points) on 16 vCPUs (AMD EPYC).", "The learned potential PET-OMat, finite-difference Hessian to precondition DFT's relaxation, 2 runs (8 atoms): 10 to 11 s each on 4 vCPUs (Intel Xeon).", "VASP, optB86b-vdW relaxation, 2 runs (8 atoms): 86 s (144 k-points, 4 steps) and 86 s (400 k-points, 3 steps) on 16 vCPUs.", "VASP, optB86b-vdW single point with band energies (8 atoms, 400 k-points, bands at 87 k-points): 63 s on 16 vCPUs (AMD EPYC).", "Together these used 87 vCPU-minutes."]}}